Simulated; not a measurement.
{"formula": "LaYAs2", "space_group": "P4/mmm", "property": "plasma frequency and Fermi velocity", "method": {"name": "r²SCAN+rVV10", "program": "The DFT code and BoltzTraP2 26.3.1", "known_error": "In our tests on 28 metals, its plasma frequencies missed the measured ones by 13% in the median and were mostly too high, most of all in the magnets Fe and FeSn, at 1.7 and 2.6 times the measured."}, "notes": ["BoltzTraP2 interpolated the bands from 7843 irreducible k-points. The sums over the Fermi surface are at 300 K, without spin–orbit coupling. The plasma frequency is Drude's, unscreened. All electrons are taken to have one mean free path λ, which isn't calculated. Correlations that make electrons heavier are left out."], "caution": "Some of these results are doubtful; see the notes after them.", "values": {"plasma_frequency_eV": 0.9, "rms_fermi_velocity_1e5_m_per_s": 3.89, "resistivity_times_mean_free_path_1e-16_ohm_m2": 250, "lowest_plasma_frequency_eV": 0.82, "highest_plasma_frequency_eV": 1.04, "resistivity_times_mean_free_path_along_best_axis_1e-16_ohm_m2": 197, "resistivity_times_mean_free_path_along_worst_axis_1e-16_ohm_m2": 289}, "structure": {"cell": {"a": 4.248, "c": 5.998}, "sites": [["La", "1a", 0, 0, 0], ["Y", "1d", 0.5, 0.5, 0.5], ["As", "1b", 0, 0, 0.5], ["As", "1c", 0.5, 0.5, 0]], "relaxed_in": "r²SCAN+rVV10", "starting_structure": "a calculated one from the Alexandria database"}, "ground_state": {"method": "r²SCAN+rVV10", "program": "dft", "energy_above_hull_meV_per_atom": 48, "magnetic_order": "none"}, "notes_on_the_results": {"notes": ["The plasma frequency is 0.82 eV in the ab plane and 1.04 along c, with a root mean square of 0.90. On their own k-mesh, these sums have 0.056 states per eV and atom at the Fermi level.", "The resistivity times λ is 289 × 10⁻¹⁶ Ω m² in the ab plane and 197 along c, with a harmonic mean of 250.", "In this method it has few carriers, whose number rests on a slight overlap of the bands, so these figures are only rough.", "The remaining notes are on the crystal's structure and ground state.", "Another structure of this formula, one from Alexandria in space group R-3m, lies 36 meV per atom below the crystal."]}, "run_times": {"this_property": ["r²SCAN+rVV10 single point with band energies, 7 runs (4 atoms, 392 k-points): from 11 s (bands at 75 k-points) to 22 s (bands at 320 k-points) on 4 vCPUs (Intel Xeon), summing to 2.0 min.", "r²SCAN+rVV10 single point with band energies, 6 runs (4 atoms, 392 k-points): from 5 s (bands at 432 k-points) to 23 s (bands at 2,952 k-points) on 16 vCPUs, summing to 78 s.", "BoltzTraP2, band interpolation and Boltzmann transport, 5 runs (4 atoms, 5 bands): from 4 s (75 irreducible k-points) to 73 s (2,952 irreducible k-points) on 4 vCPUs (AMD EPYC), summing to 1.7 min.", "BoltzTraP2, band interpolation and Boltzmann transport (4 atoms, 5 bands, 7,843 irreducible k-points): 5.5 min on 32 vCPUs (AMD EPYC).", "Together these used 3.5 vCPU-hours."]}}